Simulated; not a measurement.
{"formula": "Au7Zn2Ga", "space_group": "C2/c", "property": "orbital make-up of the electronic states", "method": {"name": "r²SCAN, with Löwdin's projections of the states", "program": "our DFT code", "known_error": "In our tests on 61 crystals, our DFT code and VASP agreed within 0.05 eV on a centre and 1 point on a share nine times in ten, but another choice of orbitals often changes a share by 10 to 60% of itself, and typically moves a centre by 0.1 eV, or by 0.3 for an early metal's d and 0.7 for a metal's p."}, "notes": ["Our DFT code projects the states on free atoms' orbitals, made orthogonal by Löwdin's method, and our own script averages over energy, so counts and shares are approximate.", "A shell's centre is the mean energy of the middle 80% of its filled states, over all its element's atoms, and its marks are the means around their 10% and 90% points. Its count includes its share of the bonds, so a formally empty shell has one too.", "In our tests against measurement (in arXiv:1505.05245 and arXiv:2007.11150), r²SCAN put the d states of Zn and Cd 1.6 to 3.2 eV too high.", "Energies are from the Fermi level, and states are counted down to −12 eV, or −17 for Zn 3d, Ga 4s and Ga 4p. A shell may have gaps between its marks, so its centre is a mean and needn't be a level. Weight in a distant band can pull a mark far out, and the centre too.", "Densities of states are of both spins, and are converged to about 5%, except beside narrow peaks and in dips. Those at the Fermi level are averaged over about 0.1 eV, so beside a steep edge they take in its tail.", "These states are calculated without spin–orbit coupling, which would split Au 5d."], "caution": "Some of these results are doubtful; see the notes after them.", "values": {"filled_shells": {"Au 5d": {"electrons_per_atom": 9.7, "centre_eV": -4.8, "lower_mark_eV": -6.7, "upper_mark_eV": -3.1}, "Zn 3d": {"electrons_per_atom": 10.0, "centre_eV": -7.84, "lower_mark_eV": -8.1, "upper_mark_eV": -6.7}, "Ga 4s": {"electrons_per_atom": 1.4, "centre_eV": -7.25, "lower_mark_eV": -9.9, "upper_mark_eV": -1.5}, "Ga 4p": {"electrons_per_atom": 2.7, "centre_eV": -4.29, "lower_mark_eV": -7.8, "upper_mark_eV": -0.6}}, "states_at_the_fermi_level_per_eV_per_atom": 0.27, "mean_states_per_eV_per_atom_in_ranges_from_the_fermi_level": {"−1.5 to 0 eV": 0.28, "−0.3 to 0 eV": 0.28, "0 to 0.3 eV": 0.24, "0 to 1.5 eV": 0.25}, "shares_at_the_fermi_level_percent": {"Au 5d": 21, "Ga 4p": 16, "Ga 4s": 3, "the rest": 59}, "states_at_the_fermi_level_per_eV_per_atom_of_its_element": {"Au 5d": 0.081, "Zn 3d": 0.006, "Ga 4s": 0.082, "Ga 4p": 0.44}}, "structure": {"cell": {"a": 14.05, "b": 5.613, "c": 9.381, "beta": 115.12}, "sites": [["Au", "4e", 0, 0.1187, 0.25], ["Au", "8f", 0.0976, 0.3, 0.5728], ["Au", "8f", 0.1198, 0.1918, 0.027], ["Au", "8f", 0.1916, 0.4222, 0.3606], ["Zn", "8f", 0.2048, 0.0442, 0.8279], ["Ga", "4e", 0, 0.6029, 0.25]], "relaxed_in": "r²SCAN", "starting_structure": "a calculated one from the Alexandria database"}, "ground_state": {"method": "r²SCAN", "program": "our DFT code", "energy_above_hull_meV_per_atom": 29, "magnetic_order": "none"}, "notes_on_the_results": {"notes": ["Within 1.5 eV of the Fermi level the density of states, per eV and atom and averaged over about 0.1 eV, is highest (0.33) at the upper end of that range. Within 1.5 eV of the Fermi level it is lowest (0.21) at +0.60 eV.", "The rest of the states lies in shells that aren't named, such as most elements' outer s, or in no orbital, as between the atoms. At the Fermi level it is so large that the named shells are a poor description. Most metals' empty p shells aren't projected on, so their neighbours' counts and shares take in part of that weight."]}, "run_times": {"this_property": ["Our DFT code, r²SCAN single point with density of states (20 atoms, 245 k-points, 1,352-point k-mesh for the density of states): 4.2 min on 16 vCPUs (Intel Xeon)."]}}